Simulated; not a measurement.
{"formula": "Rh2HfSn", "space_group": "I4/mmm", "property": "electric field gradients and quadrupole couplings", "method": {"name": "r²SCAN", "program": "dft", "known_error": "In our tests on 74 crystals, 83 quadrupole couplings of various elements lay typically 10% from the measured ones, and within 25% four times in five, though small ones can be far off."}, "notes": ["The gradients are for atoms at rest. Vzz is the tensor's principal value of largest size. A coupling is the size of eQVzz/h, for the isotope's tabulated quadrupole moment Q (Stone, IAEA, INDC(NDS)-0833, 2021).", "Spin–orbit coupling is left out, which can move the gradients at and beside Hf and Sn. In our tests it moved some heavy elements' by next to nothing, and Bi's in Bi₂Se₃ by over half."], "caution": "Some of these results are doubtful; see the notes after them.", "structure": {"cell": {"a": 4.247, "c": 7.399}, "sites": [["Rh", "4d", 0, 0.5, 0.25], ["Hf", "2a", 0, 0, 0], ["Sn", "2b", 0, 0, 0.5]], "relaxed_in": "r²SCAN", "starting_structure": "a calculated one from the Open Quantum Materials Database"}, "values": {"sites": {"Rh": {"Vzz_1e21_V_per_m2": -4.72, "asymmetry": 0.0}, "Hf": {"Vzz_1e21_V_per_m2": -4.86, "asymmetry": 0.0, "Vzz_axis": "along c", "isotope": "177Hf", "quadrupole_coupling_size_MHz": 396, "highest_NQR_line_MHz": 84.8}, "Sn": {"Vzz_1e21_V_per_m2": 3.13, "asymmetry": 0.0}}}, "ground_state": {"method": "r²SCAN", "program": "dft", "energy_above_hull_meV_per_atom": 3, "magnetic_order": "none"}, "notes_on_the_results": {"notes": ["At Rh and Sn, a coarser mesh of k-points may change the gradient by up to a quarter, or by 0.04 × 10²¹ V/m² where it is small."]}, "run_times": {"this_property": ["r²SCAN single point with electric field gradients (4 atoms, 16,000 k-points): 20 s on 16 vCPUs (AMD EPYC).", "r²SCAN single point with electric field gradients (4 atoms, 19×19×19 k-mesh): 37 s on 4 vCPUs (AMD EPYC).", "Together these used 7.8 vCPU-minutes."]}}